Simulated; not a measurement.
{"formula": "CaBiVO5", "space_group": "Pbca", "property": "infrared spectrum", "method": {"name": "r²SCAN, from the harmonic vibrations at Γ and the Born charges", "program": "dft", "known_error": "In our tests of r²SCAN on 200 measured infrared and Raman lines of 41 crystals, half of the frequencies were within 1.6% and nine in ten within 7%, soft ones worst, but no intensity was compared with a measurement."}, "notes": ["By symmetry, the optical modes are 24Ag + 24B1g + 24B2g + 24B3g, seen in Raman spectra alone; 23B1u + 23B2u + 23B3u, seen in infrared spectra alone; and 24Au, seen in neither.", "Only a few kinds of bond are examined in naming a mode's motion, so it may also stretch others.", "The lines are at their harmonic, transverse frequencies. Stability away from Γ wasn't calculated. Intensities are areas, averaged over directions and for a mole of the formula as it's written. A relative one has the largest as 100, and is null where symmetry forbids the line. Brackets give the direction of the field that is absorbed. Only the main shares of the kinetic energy are given.", "The values leave out spin–orbit coupling.", "The remaining notes are on the crystal's structure and ground state.", "With spin–orbit coupling a gap in r²SCAN is usually too narrow, so it needn't be nearer the real one than the gap without."], "caution": "Some of these results are doubtful; see the notes after them.", "values": {"infrared_active_lines": 69, "strongest_line_cm-1": 708, "its_intensity_km_per_mol": 951, "total_intensity_km_per_mol": 7509, "highest_polar_longitudinal_frequency_cm-1": 949, "lines": [{"frequency_cm-1": 47, "symmetry": "Ag", "relative_intensity": null, "raman_active": true, "kinetic_energy": "Bi 86%"}, {"frequency_cm-1": 49, "symmetry": "B2g", "relative_intensity": null, "raman_active": true, "kinetic_energy": "Bi 83%"}, {"frequency_cm-1": 52, "symmetry": "B1g", "relative_intensity": null, "raman_active": true, "kinetic_energy": "Bi 87%"}, {"frequency_cm-1": 53, "symmetry": "Au", "relative_intensity": null, "raman_active": false, "kinetic_energy": "Bi 72%, O 16%"}, {"frequency_cm-1": 55, "symmetry": "B2u (∥ b)", "relative_intensity": 0, "raman_active": false, "kinetic_energy": "Bi 74%"}, {"frequency_cm-1": 60, "symmetry": "B3g", "relative_intensity": null, "raman_active": true, "kinetic_energy": "Bi 83%"}, {"frequency_cm-1": 61, "symmetry": "Ag", "relative_intensity": null, "raman_active": true, "kinetic_energy": "Bi 72%, O 16%"}, {"frequency_cm-1": 71, "symmetry": "B2u (∥ b)", "relative_intensity": 0, "raman_active": false, "kinetic_energy": "O 41%, V 29%, Bi 19%", "motion": "shifts VO₄ groups"}, {"frequency_cm-1": 72, "symmetry": "B3u (∥ a)", "relative_intensity": 0, "raman_active": false, "kinetic_energy": "Bi 82%"}, {"frequency_cm-1": 78, "symmetry": "Au", "relative_intensity": null, "raman_active": false, "kinetic_energy": "Bi 70%"}, {"frequency_cm-1": 78, "symmetry": "B2g", "relative_intensity": null, "raman_active": true, "kinetic_energy": "Bi 85%"}, {"frequency_cm-1": 81, "symmetry": "B1u (∥ c)", "relative_intensity": 3, "raman_active": false, "kinetic_energy": "Bi 89%"}, {"frequency_cm-1": 82, "symmetry": "B3g", "relative_intensity": null, "raman_active": true, "kinetic_energy": "Bi 86%"}, {"frequency_cm-1": 85, "symmetry": "B3u (∥ a)", "relative_intensity": 4, "raman_active": false, "kinetic_energy": "O 36%, Bi 34%, V 21%"}, {"frequency_cm-1": 85, "symmetry": "B1g", "relative_intensity": null, "raman_active": true, "kinetic_energy": "Bi 78%"}, {"frequency_cm-1": 93, "symmetry": "B1g", "relative_intensity": null, "raman_active": true, "kinetic_energy": "O 67%, V 28%", "motion": "shifts VO₄ groups"}, {"frequency_cm-1": 93, "symmetry": "Ag", "relative_intensity": null, "raman_active": true, "kinetic_energy": "O 72%, V 24%"}, {"frequency_cm-1": 98, "symmetry": "B1u (∥ c)", "relative_intensity": 1, "raman_active": false, "kinetic_energy": "O 47%, V 36%", "motion": "shifts VO₄ groups"}, {"frequency_cm-1": 100, "symmetry": "Au", "relative_intensity": null, "raman_active": false, "kinetic_energy": "O 32%, Ca 26%, Bi 24%"}, {"frequency_cm-1": 101, "symmetry": "Ag", "relative_intensity": null, "raman_active": true, "kinetic_energy": "Bi 53%, O 28%, V 15%"}, {"frequency_cm-1": 102, "symmetry": "Au", "relative_intensity": null, "raman_active": false, "kinetic_energy": "O 44%, V 30%, Bi 16%", "motion": "shifts VO₄ groups"}, {"frequency_cm-1": 105, "symmetry": "B1g", "relative_intensity": null, "raman_active": true, "kinetic_energy": "O 60%, Bi 24%"}, {"frequency_cm-1": 107, "symmetry": "B1u (∥ c)", "relative_intensity": 2, "raman_active": false, "kinetic_energy": "O 40%, Bi 32%, Ca 18%"}, {"frequency_cm-1": 109, "symmetry": "B2u (∥ b)", "relative_intensity": 0, "raman_active": false, "kinetic_energy": "Bi 52%, O 38%"}, {"frequency_cm-1": 111, "symmetry": "B3g", "relative_intensity": null, "raman_active": true, "kinetic_energy": "O 59%, V 23%, Bi 17%"}, {"frequency_cm-1": 111, "symmetry": "B2g", "relative_intensity": null, "raman_active": true, "kinetic_energy": "O 60%, V 33%", "motion": "shifts VO₄ groups"}, {"frequency_cm-1": 112, "symmetry": "B3u (∥ a)", "relative_intensity": 0, "raman_active": false, "kinetic_energy": "Bi 66%, O 22%"}, {"frequency_cm-1": 122, "symmetry": "B1g", "relative_intensity": null, "raman_active": true, "kinetic_energy": "Bi 55%, Ca 17%"}, {"frequency_cm-1": 124, "symmetry": "B3u (∥ a)", "relative_intensity": 0, "raman_active": false, "kinetic_energy": "O 61%, V 21%"}, {"frequency_cm-1": 125, "symmetry": "B3g", "relative_intensity": null, "raman_active": true, "kinetic_energy": "O 71%, V 22%"}, {"frequency_cm-1": 125, "symmetry": "Au", "relative_intensity": null, "raman_active": false, "kinetic_energy": "O 37%, Bi 37%, V 16%"}, {"frequency_cm-1": 126, "symmetry": "B2g", "relative_intensity": null, "raman_active": true, "kinetic_energy": "Bi 77%"}, {"frequency_cm-1": 129, "symmetry": "B1u (∥ c)", "relative_intensity": 5, "raman_active": false, "kinetic_energy": "Bi 68%, O 23%"}, {"frequency_cm-1": 130, "symmetry": "B3g", "relative_intensity": null, "raman_active": true, "kinetic_energy": "Bi 78%"}, {"frequency_cm-1": 136, "symmetry": "B1u (∥ c)", "relative_intensity": 0, "raman_active": false, "kinetic_energy": "O 40%, V 22%, Ca 20%", "motion": "shifts VO₄ groups"}, {"frequency_cm-1": 141, "symmetry": "Ag", "relative_intensity": null, "raman_active": true, "kinetic_energy": "Bi 46%, O 35%"}, {"frequency_cm-1": 142, "symmetry": "Au", "relative_intensity": null, "raman_active": false, "kinetic_energy": "Bi 49%, O 37%"}, {"frequency_cm-1": 143, "symmetry": "B3u (∥ a)", "relative_intensity": 0, "raman_active": false, "kinetic_energy": "O 45%, Bi 29%"}, {"frequency_cm-1": 146, "symmetry": "B2g", "relative_intensity": null, "raman_active": true, "kinetic_energy": "O 58%, V 22%, Bi 15%"}, {"frequency_cm-1": 149, "symmetry": "B2u (∥ b)", "relative_intensity": 8, "raman_active": false, "kinetic_energy": "O 47%, Bi 37%"}, {"frequency_cm-1": 150, "symmetry": "Au", "relative_intensity": null, "raman_active": false, "kinetic_energy": "O 72%", "motion": "turns VO₄ groups"}, {"frequency_cm-1": 154, "symmetry": "B2u (∥ b)", "relative_intensity": 6, "raman_active": false, "kinetic_energy": "O 57%, Bi 23%"}, {"frequency_cm-1": 155, "symmetry": "B1g", "relative_intensity": null, "raman_active": true, "kinetic_energy": "Ca 62%, O 28%"}, {"frequency_cm-1": 157, "symmetry": "Ag", "relative_intensity": null, "raman_active": true, "kinetic_energy": "O 43%, Ca 36%"}, {"frequency_cm-1": 160, "symmetry": "B1u (∥ c)", "relative_intensity": 3, "raman_active": false, "kinetic_energy": "O 46%, Ca 36%"}, {"frequency_cm-1": 162, "symmetry": "Ag", "relative_intensity": null, "raman_active": true, "kinetic_energy": "Ca 48%, O 37%"}, {"frequency_cm-1": 167, "symmetry": "B2g", "relative_intensity": null, "raman_active": true, "kinetic_energy": "O 50%, V 31%", "motion": "shifts VO₄ groups"}, {"frequency_cm-1": 170, "symmetry": "B2u (∥ b)", "relative_intensity": 2, "raman_active": false, "kinetic_energy": "O 57%, Ca 20%"}, {"frequency_cm-1": 170, "symmetry": "B2g", "relative_intensity": null, "raman_active": true, "kinetic_energy": "O 48%, Ca 47%"}, {"frequency_cm-1": 170, "symmetry": "B3g", "relative_intensity": null, "raman_active": true, "kinetic_energy": "O 56%, Ca 32%"}, {"frequency_cm-1": 175, "symmetry": "B3u (∥ a)", "relative_intensity": 0, "raman_active": false, "kinetic_energy": "O 48%, Ca 29%, V 17%"}, {"frequency_cm-1": 176, "symmetry": "B1g", "relative_intensity": null, "raman_active": true, "kinetic_energy": "O 53%, Ca 22%, V 20%"}, {"frequency_cm-1": 176, "symmetry": "B3g", "relative_intensity": null, "raman_active": true, "kinetic_energy": "Ca 50%, O 30%"}, {"frequency_cm-1": 177, "symmetry": "B3u (∥ a)", "relative_intensity": 0, "raman_active": false, "kinetic_energy": "O 74%, Ca 20%", "motion": "turns VO₄ groups"}, {"frequency_cm-1": 178, "symmetry": "B2u (∥ b)", "relative_intensity": 0, "raman_active": false, "kinetic_energy": "Ca 59%, O 38%"}, {"frequency_cm-1": 178, "symmetry": "Ag", "relative_intensity": null, "raman_active": true, "kinetic_energy": "O 73%", "motion": "turns VO₄ groups"}, {"frequency_cm-1": 181, "symmetry": "B2g", "relative_intensity": null, "raman_active": true, "kinetic_energy": "O 57%, Ca 31%"}, {"frequency_cm-1": 182, "symmetry": "B1g", "relative_intensity": null, "raman_active": true, "kinetic_energy": "O 86%", "motion": "turns VO₄ groups"}, {"frequency_cm-1": 185, "symmetry": "Ag", "relative_intensity": null, "raman_active": true, "kinetic_energy": "O 58%, V 26%", "motion": "shifts VO₄ groups"}, {"frequency_cm-1": 188, "symmetry": "Au", "relative_intensity": null, "raman_active": false, "kinetic_energy": "Ca 45%, O 43%"}, {"frequency_cm-1": 191, "symmetry": "B1u (∥ c)", "relative_intensity": 7, "raman_active": false, "kinetic_energy": "O 69%, Ca 20%", "motion": "turns VO₄ groups"}, {"frequency_cm-1": 192, "symmetry": "B3g", "relative_intensity": null, "raman_active": true, "kinetic_energy": "O 52%, V 40%", "motion": "shifts VO₄ groups"}, {"frequency_cm-1": 193, "symmetry": "B2g", "relative_intensity": null, "raman_active": true, "kinetic_energy": "O 67%, V 22%"}, {"frequency_cm-1": 196, "symmetry": "B2u (∥ b)", "relative_intensity": 6, "raman_active": false, "kinetic_energy": "O 62%, Ca 15%"}, {"frequency_cm-1": 199, "symmetry": "Au", "relative_intensity": null, "raman_active": false, "kinetic_energy": "Ca 54%, O 41%"}, {"frequency_cm-1": 202, "symmetry": "B1g", "relative_intensity": null, "raman_active": true, "kinetic_energy": "O 44%, V 30%, Ca 17%", "motion": "shifts VO₄ groups"}, {"frequency_cm-1": 203, "symmetry": "B3u (∥ a)", "relative_intensity": 38, "raman_active": false, "kinetic_energy": "O 45%, Ca 38%, V 15%"}, {"frequency_cm-1": 203, "symmetry": "B3g", "relative_intensity": null, "raman_active": true, "kinetic_energy": "O 44%, Ca 40%"}, {"frequency_cm-1": 211, "symmetry": "B3u (∥ a)", "relative_intensity": 0, "raman_active": false, "kinetic_energy": "O 50%, Ca 41%"}, {"frequency_cm-1": 211, "symmetry": "Ag", "relative_intensity": null, "raman_active": true, "kinetic_energy": "Ca 62%, O 27%"}, {"frequency_cm-1": 213, "symmetry": "B2g", "relative_intensity": null, "raman_active": true, "kinetic_energy": "Ca 88%"}, {"frequency_cm-1": 214, "symmetry": "B1u (∥ c)", "relative_intensity": 10, "raman_active": false, "kinetic_energy": "Ca 54%, O 35%"}, {"frequency_cm-1": 214, "symmetry": "B3g", "relative_intensity": null, "raman_active": true, "kinetic_energy": "Ca 63%, O 25%"}, {"frequency_cm-1": 215, "symmetry": "B1g", "relative_intensity": null, "raman_active": true, "kinetic_energy": "O 47%, Ca 47%"}, {"frequency_cm-1": 222, "symmetry": "B1u (∥ c)", "relative_intensity": 24, "raman_active": false, "kinetic_energy": "Ca 57%, O 28%"}, {"frequency_cm-1": 225, "symmetry": "B2u (∥ b)", "relative_intensity": 40, "raman_active": false, "kinetic_energy": "Ca 55%, O 39%"}, {"frequency_cm-1": 227, "symmetry": "Au", "relative_intensity": null, "raman_active": false, "kinetic_energy": "O 48%, Ca 35%, V 16%"}, {"frequency_cm-1": 235, "symmetry": "Ag", "relative_intensity": null, "raman_active": true, "kinetic_energy": "O 65%, Ca 34%"}, {"frequency_cm-1": 235, "symmetry": "B2u (∥ b)", "relative_intensity": 1, "raman_active": false, "kinetic_energy": "Ca 60%, O 29%"}, {"frequency_cm-1": 237, "symmetry": "B1g", "relative_intensity": null, "raman_active": true, "kinetic_energy": "O 44%, Ca 35%, V 17%"}, {"frequency_cm-1": 237, "symmetry": "Au", "relative_intensity": null, "raman_active": false, "kinetic_energy": "Ca 68%, O 21%"}, {"frequency_cm-1": 238, "symmetry": "B3g", "relative_intensity": null, "raman_active": true, "kinetic_energy": "Ca 74%, O 21%"}, {"frequency_cm-1": 242, "symmetry": "B2u (∥ b)", "relative_intensity": 3, "raman_active": false, "kinetic_energy": "O 77%"}, {"frequency_cm-1": 243, "symmetry": "B2g", "relative_intensity": null, "raman_active": true, "kinetic_energy": "Ca 78%, O 19%"}, {"frequency_cm-1": 243, "symmetry": "B1u (∥ c)", "relative_intensity": 0, "raman_active": false, "kinetic_energy": "Ca 58%, O 37%"}, {"frequency_cm-1": 249, "symmetry": "B3g", "relative_intensity": null, "raman_active": true, "kinetic_energy": "O 80%", "motion": "turns VO₄ groups"}, {"frequency_cm-1": 252, "symmetry": "B3u (∥ a)", "relative_intensity": 15, "raman_active": false, "kinetic_energy": "O 77%, Ca 17%"}, {"frequency_cm-1": 258, "symmetry": "Ag", "relative_intensity": null, "raman_active": true, "kinetic_energy": "O 81%", "motion": "turns VO₄ groups"}, {"frequency_cm-1": 261, "symmetry": "B1g", "relative_intensity": null, "raman_active": true, "kinetic_energy": "O 77%"}, {"frequency_cm-1": 261, "symmetry": "B3u (∥ a)", "relative_intensity": 0, "raman_active": false, "kinetic_energy": "O 63%, Ca 29%"}, {"frequency_cm-1": 263, "symmetry": "B2g", "relative_intensity": null, "raman_active": true, "kinetic_energy": "O 84%"}, {"frequency_cm-1": 265, "symmetry": "B1u (∥ c)", "relative_intensity": 12, "raman_active": false, "kinetic_energy": "O 95%"}, {"frequency_cm-1": 266, "symmetry": "Au", "relative_intensity": null, "raman_active": false, "kinetic_energy": "O 75%, Ca 17%"}, {"frequency_cm-1": 268, "symmetry": "Ag", "relative_intensity": null, "raman_active": true, "kinetic_energy": "Ca 61%, O 34%"}, {"frequency_cm-1": 269, "symmetry": "B2u (∥ b)", "relative_intensity": 3, "raman_active": false, "kinetic_energy": "O 66%, Ca 26%"}, {"frequency_cm-1": 277, "symmetry": "B1g", "relative_intensity": null, "raman_active": true, "kinetic_energy": "Ca 64%, O 27%"}, {"frequency_cm-1": 290, "symmetry": "B3u (∥ a)", "relative_intensity": 0, "raman_active": false, "kinetic_energy": "O 43%, Ca 37%, V 17%"}, {"frequency_cm-1": 309, "symmetry": "B2g", "relative_intensity": null, "raman_active": true, "kinetic_energy": "O 91%"}, {"frequency_cm-1": 314, "symmetry": "B1u (∥ c)", "relative_intensity": 0, "raman_active": false, "kinetic_energy": "O 87%"}, {"frequency_cm-1": 319, "symmetry": "B3g", "relative_intensity": null, "raman_active": true, "kinetic_energy": "O 91%", "motion": "bends VO₄ groups"}, {"frequency_cm-1": 321, "symmetry": "Au", "relative_intensity": null, "raman_active": false, "kinetic_energy": "O 76%, V 23%", "motion": "bends VO₄ groups"}, {"frequency_cm-1": 323, "symmetry": "Ag", "relative_intensity": null, "raman_active": true, "kinetic_energy": "O 92%", "motion": "bends VO₄ groups"}, {"frequency_cm-1": 328, "symmetry": "B1g", "relative_intensity": null, "raman_active": true, "kinetic_energy": "O 93%", "motion": "bends VO₄ groups"}, {"frequency_cm-1": 331, "symmetry": "B1u (∥ c)", "relative_intensity": 5, "raman_active": false, "kinetic_energy": "O 80%, V 18%", "motion": "bends VO₄ groups"}, {"frequency_cm-1": 333, "symmetry": "B1g", "relative_intensity": null, "raman_active": true, "kinetic_energy": "O 94%", "motion": "bends VO₄ groups"}, {"frequency_cm-1": 335, "symmetry": "B2u (∥ b)", "relative_intensity": 0, "raman_active": false, "kinetic_energy": "O 79%, V 19%", "motion": "bends VO₄ groups"}, {"frequency_cm-1": 338, "symmetry": "B3u (∥ a)", "relative_intensity": 0, "raman_active": false, "kinetic_energy": "O 79%, V 16%", "motion": "bends VO₄ groups"}, {"frequency_cm-1": 342, "symmetry": "B3g", "relative_intensity": null, "raman_active": true, "kinetic_energy": "O 96%", "motion": "bends VO₄ groups"}, {"frequency_cm-1": 342, "symmetry": "B2g", "relative_intensity": null, "raman_active": true, "kinetic_energy": "O 92%"}, {"frequency_cm-1": 343, "symmetry": "Au", "relative_intensity": null, "raman_active": false, "kinetic_energy": "O 90%"}, {"frequency_cm-1": 345, "symmetry": "Ag", "relative_intensity": null, "raman_active": true, "kinetic_energy": "O 92%", "motion": "bends VO₄ groups"}, {"frequency_cm-1": 349, "symmetry": "B1u (∥ c)", "relative_intensity": 22, "raman_active": false, "kinetic_energy": "O 90%", "motion": "bends VO₄ groups"}, {"frequency_cm-1": 350, "symmetry": "B3u (∥ a)", "relative_intensity": 10, "raman_active": false, "kinetic_energy": "O 84%", "motion": "bends VO₄ groups"}, {"frequency_cm-1": 353, "symmetry": "B2u (∥ b)", "relative_intensity": 8, "raman_active": false, "kinetic_energy": "O 71%, V 22%", "motion": "bends VO₄ groups"}, {"frequency_cm-1": 357, "symmetry": "Au", "relative_intensity": null, "raman_active": false, "kinetic_energy": "O 88%", "motion": "bends VO₄ groups"}, {"frequency_cm-1": 358, "symmetry": "B3g", "relative_intensity": null, "raman_active": true, "kinetic_energy": "O 83%, V 16%", "motion": "bends VO₄ groups"}, {"frequency_cm-1": 358, "symmetry": "B2g", "relative_intensity": null, "raman_active": true, "kinetic_energy": "O 79%, V 21%", "motion": "bends VO₄ groups"}, {"frequency_cm-1": 360, "symmetry": "B2u (∥ b)", "relative_intensity": 0, "raman_active": false, "kinetic_energy": "O 92%", "motion": "bends VO₄ groups"}, {"frequency_cm-1": 361, "symmetry": "B1g", "relative_intensity": null, "raman_active": true, "kinetic_energy": "O 79%, V 19%", "motion": "bends VO₄ groups"}, {"frequency_cm-1": 363, "symmetry": "B3u (∥ a)", "relative_intensity": 0, "raman_active": false, "kinetic_energy": "O 76%, Ca 16%", "motion": "bends VO₄ groups"}, {"frequency_cm-1": 364, "symmetry": "Ag", "relative_intensity": null, "raman_active": true, "kinetic_energy": "O 78%, V 21%", "motion": "bends VO₄ groups"}, {"frequency_cm-1": 366, "symmetry": "B1u (∥ c)", "relative_intensity": 2, "raman_active": false, "kinetic_energy": "O 85%", "motion": "bends VO₄ groups"}, {"frequency_cm-1": 366, "symmetry": "B2u (∥ b)", "relative_intensity": 0, "raman_active": false, "kinetic_energy": "O 90%", "motion": "bends VO₄ groups"}, {"frequency_cm-1": 370, "symmetry": "B3u (∥ a)", "relative_intensity": 0, "raman_active": false, "kinetic_energy": "O 88%", "motion": "bends VO₄ groups"}, {"frequency_cm-1": 374, "symmetry": "B3g", "relative_intensity": null, "raman_active": true, "kinetic_energy": "O 89%"}, {"frequency_cm-1": 375, "symmetry": "B2g", "relative_intensity": null, "raman_active": true, "kinetic_energy": "O 92%", "motion": "bends VO₄ groups"}, {"frequency_cm-1": 375, "symmetry": "Ag", "relative_intensity": null, "raman_active": true, "kinetic_energy": "O 89%", "motion": "bends VO₄ groups"}, {"frequency_cm-1": 376, "symmetry": "Au", "relative_intensity": null, "raman_active": false, "kinetic_energy": "O 98%", "motion": "bends VO₄ groups"}, {"frequency_cm-1": 377, "symmetry": "B1g", "relative_intensity": null, "raman_active": true, "kinetic_energy": "O 86%", "motion": "bends VO₄ groups"}, {"frequency_cm-1": 383, "symmetry": "B3u (∥ a)", "relative_intensity": 0, "raman_active": false, "kinetic_energy": "O 94%", "motion": "bends VO₄ groups"}, {"frequency_cm-1": 387, "symmetry": "Au", "relative_intensity": null, "raman_active": false, "kinetic_energy": "O 88%", "motion": "bends VO₄ groups"}, {"frequency_cm-1": 389, "symmetry": "B1u (∥ c)", "relative_intensity": 4, "raman_active": false, "kinetic_energy": "O 86%", "motion": "bends VO₄ groups"}, {"frequency_cm-1": 390, "symmetry": "Ag", "relative_intensity": null, "raman_active": true, "kinetic_energy": "O 88%", "motion": "bends VO₄ groups"}, {"frequency_cm-1": 391, "symmetry": "B2g", "relative_intensity": null, "raman_active": true, "kinetic_energy": "O 83%, V 16%", "motion": "bends VO₄ groups"}, {"frequency_cm-1": 394, "symmetry": "B3g", "relative_intensity": null, "raman_active": true, "kinetic_energy": "O 87%", "motion": "bends VO₄ groups"}, {"frequency_cm-1": 404, "symmetry": "B1u (∥ c)", "relative_intensity": 0, "raman_active": false, "kinetic_energy": "O 96%", "motion": "bends VO₄ groups"}, {"frequency_cm-1": 410, "symmetry": "B2g", "relative_intensity": null, "raman_active": true, "kinetic_energy": "O 90%", "motion": "bends VO₄ groups"}, {"frequency_cm-1": 412, "symmetry": "B2u (∥ b)", "relative_intensity": 3, "raman_active": false, "kinetic_energy": "O 92%", "motion": "bends VO₄ groups"}, {"frequency_cm-1": 419, "symmetry": "Au", "relative_intensity": null, "raman_active": false, "kinetic_energy": "O 88%", "motion": "bends VO₄ groups"}, {"frequency_cm-1": 431, "symmetry": "B1g", "relative_intensity": null, "raman_active": true, "kinetic_energy": "O 88%", "motion": "bends VO₄ groups"}, {"frequency_cm-1": 434, "symmetry": "B3g", "relative_intensity": null, "raman_active": true, "kinetic_energy": "O 89%", "motion": "bends VO₄ groups"}, {"frequency_cm-1": 453, "symmetry": "Ag", "relative_intensity": null, "raman_active": true, "kinetic_energy": "O 95%", "motion": "stretches Bi–O"}, {"frequency_cm-1": 454, "symmetry": "B3u (∥ a)", "relative_intensity": 54, "raman_active": false, "kinetic_energy": "O 96%", "motion": "stretches Bi–O"}, {"frequency_cm-1": 455, "symmetry": "B2u (∥ b)", "relative_intensity": 10, "raman_active": false, "kinetic_energy": "O 96%", "motion": "stretches Bi–O"}, {"frequency_cm-1": 460, "symmetry": "B1g", "relative_intensity": null, "raman_active": true, "kinetic_energy": "O 97%", "motion": "stretches Bi–O"}, {"frequency_cm-1": 469, "symmetry": "B2g", "relative_intensity": null, "raman_active": true, "kinetic_energy": "O 95%", "motion": "stretches Bi–O"}, {"frequency_cm-1": 469, "symmetry": "Au", "relative_intensity": null, "raman_active": false, "kinetic_energy": "O 96%", "motion": "stretches Bi–O"}, {"frequency_cm-1": 470, "symmetry": "B1u (∥ c)", "relative_intensity": 10, "raman_active": false, "kinetic_energy": "O 96%", "motion": "stretches Bi–O"}, {"frequency_cm-1": 480, "symmetry": "B3g", "relative_intensity": null, "raman_active": true, "kinetic_energy": "O 95%", "motion": "stretches Bi–O"}, {"frequency_cm-1": 492, "symmetry": "Ag", "relative_intensity": null, "raman_active": true, "kinetic_energy": "O 91%", "motion": "stretches Bi–O"}, {"frequency_cm-1": 496, "symmetry": "B2u (∥ b)", "relative_intensity": 48, "raman_active": false, "kinetic_energy": "O 91%", "motion": "stretches Bi–O"}, {"frequency_cm-1": 510, "symmetry": "B3u (∥ a)", "relative_intensity": 1, "raman_active": false, "kinetic_energy": "O 90%", "motion": "stretches Bi–O"}, {"frequency_cm-1": 529, "symmetry": "B1g", "relative_intensity": null, "raman_active": true, "kinetic_energy": "O 91%", "motion": "stretches Bi–O"}, {"frequency_cm-1": 594, "symmetry": "B1u (∥ c)", "relative_intensity": 25, "raman_active": false, "kinetic_energy": "O 96%", "motion": "stretches Bi–O"}, {"frequency_cm-1": 595, "symmetry": "B2g", "relative_intensity": null, "raman_active": true, "kinetic_energy": "O 96%", "motion": "stretches Bi–O"}, {"frequency_cm-1": 597, "symmetry": "Au", "relative_intensity": null, "raman_active": false, "kinetic_energy": "O 94%", "motion": "stretches Bi–O"}, {"frequency_cm-1": 600, "symmetry": "B3g", "relative_intensity": null, "raman_active": true, "kinetic_energy": "O 94%", "motion": "stretches Bi–O"}, {"frequency_cm-1": 708, "symmetry": "B1u (∥ c)", "relative_intensity": 100, "raman_active": false, "kinetic_energy": "O 68%, V 32%", "motion": "stretches V–O antisymmetrically"}, {"frequency_cm-1": 720, "symmetry": "Ag", "relative_intensity": null, "raman_active": true, "kinetic_energy": "O 65%, V 35%", "motion": "stretches V–O antisymmetrically"}, {"frequency_cm-1": 724, "symmetry": "B2g", "relative_intensity": null, "raman_active": true, "kinetic_energy": "O 65%, V 34%", "motion": "stretches V–O antisymmetrically"}, {"frequency_cm-1": 725, "symmetry": "B3u (∥ a)", "relative_intensity": 29, "raman_active": false, "kinetic_energy": "O 66%, V 33%", "motion": "stretches V–O antisymmetrically"}, {"frequency_cm-1": 730, "symmetry": "Au", "relative_intensity": null, "raman_active": false, "kinetic_energy": "O 72%, V 28%", "motion": "stretches V–O antisymmetrically"}, {"frequency_cm-1": 761, "symmetry": "B3g", "relative_intensity": null, "raman_active": true, "kinetic_energy": "O 69%, V 30%", "motion": "stretches V–O antisymmetrically"}, {"frequency_cm-1": 765, "symmetry": "B3g", "relative_intensity": null, "raman_active": true, "kinetic_energy": "O 70%, V 30%", "motion": "stretches V–O antisymmetrically"}, {"frequency_cm-1": 773, "symmetry": "B2u (∥ b)", "relative_intensity": 89, "raman_active": false, "kinetic_energy": "O 71%, V 28%", "motion": "stretches V–O antisymmetrically"}, {"frequency_cm-1": 774, "symmetry": "Au", "relative_intensity": null, "raman_active": false, "kinetic_energy": "O 70%, V 30%", "motion": "stretches V–O antisymmetrically"}, {"frequency_cm-1": 782, "symmetry": "B1u (∥ c)", "relative_intensity": 17, "raman_active": false, "kinetic_energy": "O 70%, V 30%", "motion": "stretches V–O antisymmetrically"}, {"frequency_cm-1": 784, "symmetry": "B2g", "relative_intensity": null, "raman_active": true, "kinetic_energy": "O 71%, V 28%", "motion": "stretches V–O antisymmetrically"}, {"frequency_cm-1": 795, "symmetry": "B1g", "relative_intensity": null, "raman_active": true, "kinetic_energy": "O 68%, V 31%", "motion": "stretches V–O antisymmetrically"}, {"frequency_cm-1": 808, "symmetry": "B2u (∥ b)", "relative_intensity": 6, "raman_active": false, "kinetic_energy": "O 69%, V 31%", "motion": "stretches V–O antisymmetrically"}, {"frequency_cm-1": 816, "symmetry": "B3u (∥ a)", "relative_intensity": 56, "raman_active": false, "kinetic_energy": "O 72%, V 28%", "motion": "stretches V–O antisymmetrically"}, {"frequency_cm-1": 822, "symmetry": "Ag", "relative_intensity": null, "raman_active": true, "kinetic_energy": "O 75%, V 25%", "motion": "stretches V–O antisymmetrically"}, {"frequency_cm-1": 836, "symmetry": "B1g", "relative_intensity": null, "raman_active": true, "kinetic_energy": "O 84%, V 16%", "motion": "stretches V–O"}, {"frequency_cm-1": 837, "symmetry": "Au", "relative_intensity": null, "raman_active": false, "kinetic_energy": "O 73%, V 26%", "motion": "stretches V–O"}, {"frequency_cm-1": 837, "symmetry": "B1u (∥ c)", "relative_intensity": 22, "raman_active": false, "kinetic_energy": "O 74%, V 26%", "motion": "stretches V–O"}, {"frequency_cm-1": 844, "symmetry": "B1g", "relative_intensity": null, "raman_active": true, "kinetic_energy": "O 73%, V 27%", "motion": "stretches V–O antisymmetrically"}, {"frequency_cm-1": 845, "symmetry": "Ag", "relative_intensity": null, "raman_active": true, "kinetic_energy": "O 79%, V 21%", "motion": "stretches V–O"}, {"frequency_cm-1": 852, "symmetry": "B3g", "relative_intensity": null, "raman_active": true, "kinetic_energy": "O 78%, V 21%", "motion": "stretches V–O"}, {"frequency_cm-1": 853, "symmetry": "B2g", "relative_intensity": null, "raman_active": true, "kinetic_energy": "O 77%, V 23%", "motion": "stretches V–O"}, {"frequency_cm-1": 854, "symmetry": "B3u (∥ a)", "relative_intensity": 15, "raman_active": false, "kinetic_energy": "O 91%", "motion": "stretches V–O"}, {"frequency_cm-1": 858, "symmetry": "B2u (∥ b)", "relative_intensity": 5, "raman_active": false, "kinetic_energy": "O 92%", "motion": "stretches V–O"}, {"frequency_cm-1": 878, "symmetry": "B1u (∥ c)", "relative_intensity": 16, "raman_active": false, "kinetic_energy": "O 85%", "motion": "stretches V–O"}, {"frequency_cm-1": 878, "symmetry": "B2g", "relative_intensity": null, "raman_active": true, "kinetic_energy": "O 84%, V 16%", "motion": "stretches V–O"}, {"frequency_cm-1": 881, "symmetry": "Au", "relative_intensity": null, "raman_active": false, "kinetic_energy": "O 85%, V 15%", "motion": "stretches V–O"}, {"frequency_cm-1": 882, "symmetry": "B3g", "relative_intensity": null, "raman_active": true, "kinetic_energy": "O 83%, V 17%", "motion": "stretches V–O"}, {"frequency_cm-1": 893, "symmetry": "Ag", "relative_intensity": null, "raman_active": true, "kinetic_energy": "O 79%, V 21%", "motion": "stretches V–O"}, {"frequency_cm-1": 901, "symmetry": "B1g", "relative_intensity": null, "raman_active": true, "kinetic_energy": "O 78%, V 22%", "motion": "stretches V–O"}, {"frequency_cm-1": 908, "symmetry": "B2u (∥ b)", "relative_intensity": 31, "raman_active": false, "kinetic_energy": "O 70%, V 30%", "motion": "stretches V–O antisymmetrically"}, {"frequency_cm-1": 944, "symmetry": "B3u (∥ a)", "relative_intensity": 4, "raman_active": false, "kinetic_energy": "O 70%, V 30%", "motion": "stretches V–O antisymmetrically"}]}, "structure": {"cell": {"a": 5.442, "b": 15.605, "c": 11.184}, "sites": [["Ca", "8c", 0.0059, 0.0527, 0.1408], ["Bi", "8c", 0.044, 0.7326, 0.1526], ["V", "8c", 0.0125, 0.0979, 0.5964], ["O", "8c", 0.0544, 0.1944, 0.6737], ["O", "8c", 0.1246, 0.5237, 0.8172], ["O", "8c", 0.1707, 0.623, 0.0254], ["O", "8c", 0.2057, 0.5669, 0.5476], ["O", "8c", 0.2445, 0.1555, 0.2682]], "relaxed_in": "r²SCAN", "starting_structure": "a measured one from the Crystallography Open Database"}, "ground_state": {"method": "r²SCAN", "program": "dft", "energy_above_hull_meV_per_atom": 0, "magnetic_order": "none"}, "notes_on_the_results": {"notes": ["The second strongest line, at 773 cm⁻¹, is 89% as strong as the strongest, so a small error could make them change places.", "The Born charges, as means over directions and each element's atoms, are 2.89 for Ca, 4.02 for Bi, 3.81 for V and −2.14 for O. A line's dipole needn't follow from the mean Born charges, since their principal values run from 2.80 to 4.99 for Bi, from 2.99 to 4.43 for V and from −4.61 to −0.74 for O.", "The remaining notes are on the crystal's structure and ground state.", "Learned potentials relaxed some other structures of this formula and put them higher, and DFT didn't calculate them, so one may still be lower.", "The ground state's band edges weren't searched for again with spin–orbit coupling, so its gap with that may be too wide.", "Without spin–orbit coupling, a wide gap in r²SCAN of an oxide of Bi is typically within about 10% of the measured edge of absorption."]}, "run_times": {"this_property": ["r²SCAN DFPT Γ-point phonons, permittivity and Born charges with their ground state (64 atoms, 12 k-points, further k-points of its own for the field's response): 5.1 min on 16 vCPUs (AMD EPYC)."]}}